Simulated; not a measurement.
{"formula": "Ba2Ag3InSb4", "space_group": "P-4m2", "property": "Bader charges", "method": {"name": "r²SCAN+rVV10, with Bader's analysis of the density", "program": "our DFT code", "known_error": "In our tests on over 100 crystals, our DFT code's and VASP's mean charges of an element differed by 0.01 e in the median, and by about 0.3 e at most, in perchlorates, where our DFT code's match a calculation with all the electrons."}, "notes": ["Sites are numbered by element in the order of the structure's list, and are given only where an element's atoms differ by 0.05 e or more.", "A Bader charge is not an oxidation state: in a salt it's usually smaller, and in an alloy it also counts how the atoms share the space.", "Our own script averages the atoms' charges, and gives any maximum of the density on a bond between two like atoms of a non-metal or metalloid to those atoms.", "Electrons between the atoms, as in an electride, count as an atom's unless the density has a maximum there.", "The values leave out spin–orbit coupling."], "values": {"mean_charges_e": {"Ba": 1.34, "Ag": -0.24, "In": 0.25, "Sb": -0.55}, "charges_of_unlike_sites_e": {"Ag1": -0.18, "Ag2": -0.27, "Sb1": -0.39, "Sb2": -0.39, "Sb3": -0.71}, "mean_basin_volumes_Å3": {"Ba": 28.6, "Ag": 23.0, "In": 25.1, "Sb": 32.4}}, "structure": {"cell": {"a": 4.99, "c": 11.286}, "sites": [["Ba", "2g", 0, 0.5, 0.2589], ["Ag", "1a", 0, 0, 0], ["Ag", "2g", 0, 0.5, 0.6218], ["In", "1b", 0.5, 0.5, 0], ["Sb", "1c", 0.5, 0.5, 0.5], ["Sb", "1d", 0, 0, 0.5], ["Sb", "2g", 0, 0.5, 0.8645]], "relaxed_in": "r²SCAN+rVV10", "starting_structure": "a calculated one from the Alexandria database"}, "ground_state": {"method": "r²SCAN+rVV10", "program": "our DFT code", "energy_above_hull_meV_per_atom": 44, "magnetic_order": "none"}, "run_times": {"this_property": ["Our DFT code, r²SCAN+rVV10 single point with Bader charges (10 atoms, 294 k-points): 47 s on 4 vCPUs (AMD EPYC)."]}}